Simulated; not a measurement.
{"formula": "IrIn2Ga", "space_group": "I4_1/amd", "property": "effective masses", "method": {"name": "r²SCAN without spin–orbit coupling or phonons, as the bare bands' conductivity masses, averaged over each edge's carriers at 300 K", "program": "The DFT code and BoltzTraP2 26.3.1"}, "notes": ["A carrier's mass is the harmonic mean over directions.", "The distance to the next band is the least at one k-point, among the states within 0.1 eV of the edge.", "Spin–orbit coupling on its heavy atoms can change the masses markedly.", "Spin–orbit coupling splits a degenerate valence top, and can make the holes' density-of-states mass lighter.", "Coordinates of k are in the reciprocal axes of the conventional cell.", "The remaining notes are on the crystal's structure and ground state.", "In an intermetallic compound, boride, carbide or silicide of a transition metal, the gap in r²SCAN can be too wide as well as too narrow."], "caution": "Some of these results are doubtful; see the notes after them.", "values": {"electron_mass_mₑ": 0.85, "electron_masses_by_direction_mₑ": {"in the ab plane": 0.68, "along c": 1.8}, "electron_density_of_states_mass_mₑ": 0.93, "effective_density_of_conduction_states_at_300_K_per_cm3": 2.3e+19, "conduction_bottom_at": "Γ", "distance_to_the_next_conduction_band_eV": 0.71, "hole_mass_mₑ": 0.22, "hole_masses_by_direction_mₑ": {"in the ab plane": 0.21, "along c": 0.25}, "hole_density_of_states_mass_mₑ": 0.68, "effective_density_of_valence_states_at_300_K_per_cm3": 1.4e+19, "valence_top_at": "near k = (1, 0, 0.28)", "distance_to_the_next_valence_band_eV": 0.0}, "structure": {"origin_choice": 2, "cell": {"a": 10.023, "c": 4.784}, "sites": [["Ir", "4a", 0, 0.75, 0.125], ["In", "8c", 0, 0, 0], ["Ga", "4b", 0, 0.25, 0.375]], "relaxed_in": "r²SCAN", "starting_structure": "a calculated one from the Alexandria database"}, "ground_state": {"method": "r²SCAN", "program": "dft", "energy_above_hull_meV_per_atom": 83, "magnetic_order": "none"}, "notes_on_the_results": {"notes": ["Two bands meet at the valence top, to within 5 meV.", "The gap of these bands, 0.42 eV, is well under HSE06's with spin–orbit coupling, 0.73, so a light band's mass is probably too light."], "on_the_method": {"known_error": "These bands' gap is far from HSE06's, which our tests don't cover, and a light band's mass can then be off by a factor of two or more."}}, "run_times": {"this_property": ["r²SCAN single point with band energies, 2 runs (8 atoms, 81 k-points): 7 s (bands at 1 k-point) and 11 s (bands at 31 k-points) on 4 vCPUs (AMD EPYC).", "r²SCAN single point with band energies, 5 runs (8 atoms, 81 k-points): from 9 s (bands at 245 k-points) to 14 s (bands at 320 k-points) on 16 vCPUs (AMD EPYC), summing to 57 s.", "BoltzTraP2, band interpolation and Boltzmann transport (8 atoms, 4 bands, 644 irreducible k-points): 10 s on 4 vCPUs (Intel Xeon).", "Together these used 17 vCPU-minutes."]}}